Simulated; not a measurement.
{"formula": "Zr4InSnC2", "space_group": "P-6m2", "property": "Mössbauer parameters", "of": {"nucleus": "119Sn"}, "method": {"name": "r²SCAN", "program": "dft", "known_error": "In our tests its isomer shifts missed 27 measured ones by 0.12 mm/s on average, and its splittings were typically a quarter off, and too large for tin(II)."}, "notes": ["The parameters are for atoms at rest. Velocities are for the γ ray of 23.87 keV. The splitting has the sign of eQVzz, for the excited level's tabulated quadrupole moment Q of −132 mb (Stone, IAEA, INDC(NDS)-0833, 2021).", "The isomer shift is against CaSnO₃ or SnO₂, from the density at the nucleus by a straight line that is fitted to the measured shifts of 27 sites. How well it ranks similar crystals hasn't been tested.", "Spin–orbit coupling is left out, which can move the gradients at and beside In and Sn. In our tests it moved some heavy elements' by next to nothing, and Bi's in Bi₂Se₃ by over half."], "values": {"sites": {"Sn": {"isomer_shift_mm_per_s": 2.09, "quadrupole_splitting_mm_per_s": 2.68, "Vzz_1e21_V_per_m2": -32.3, "asymmetry": 0, "Vzz_axis": "along c"}}}, "structure": {"cell": {"a": 3.374, "c": 14.809}, "sites": [["Zr", "2g", 0, 0, 0.3365], ["Zr", "2h", "1/3", "2/3", 0.1693], ["In", "1a", 0, 0, 0], ["Sn", "1d", "1/3", "2/3", 0.5], ["C", "2i", "2/3", "1/3", 0.252]], "relaxed_in": "r²SCAN", "starting_structure": "a calculated one from the Open Quantum Materials Database"}, "ground_state": {"method": "r²SCAN", "program": "dft", "energy_above_hull_meV_per_atom": 0, "magnetic_order": "none"}, "notes_on_the_results": {"notes": ["By Löwdin's projections, Sn's valence shell holds 1.46 s and 2.86 p electrons, of which the p orbital along the axis of Vzz holds 1.23 electrons, and the two across it 0.82 each on average. These counts move charge from anions to cations, so they compare only between sites with like neighbours, and to about 0.03 electron. In our tests such counts followed large changes of a gradient, but not always those of about 10%. In a few test crystals an s electron was worth about +3.6 mm/s of shift, and a p electron −0.4."]}, "run_times": {"this_property": ["r²SCAN single point with electric field gradients (8 atoms, 3,456 k-points): 13 s on 16 vCPUs (AMD EPYC).", "r²SCAN single point with electric field gradients (8 atoms, 1,805 k-points): 22 s on 4 vCPUs (AMD EPYC).", "r²SCAN single point (8 atoms, 900 k-points): 26 s on 4 vCPUs (AMD EPYC).", "Together these used 6.7 vCPU-minutes."]}}